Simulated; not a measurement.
{"formula": "ScNbO4", "space_group": "Pnc2", "property": "refractive index and optical absorption", "method": {"name": "r²SCAN by independent particles, moved to HSE06's gap, without excitons, local fields, phonons or spin–orbit coupling", "program": "dft", "known_error": "In our tests on 54 crystals with direct gaps over 1.2 eV, it missed the refractive index measured below the gap by 3% on average, while Abbe numbers were about a quarter too high, and absorption near the edge was often only half the measured."}, "notes": ["The onsets share the error of HSE06's gap. In our tests on 35 oxides of early transition metals to which it gave over 4 eV, HSE06's gap was always wider than the measured one, mostly an edge of absorption, by 1.0 eV on average.", "The remaining notes are on the crystal's structure and ground state.", "In a wide-gap oxide of Ti, V, Nb, Ta, Mo or W, the gap in r²SCAN is typically 0 to 15% below the measured edge of absorption, by our tests."], "structure": {"cell": {"a": 5.104, "b": 4.813, "c": 5.705}, "sites": [["Sc", "2a", 0, 0, 0], ["Nb", "2b", 0.5, 0, 0.3667], ["O", "4c", 0.189, 0.2115, 0.2853], ["O", "4c", 0.337, 0.7397, 0.5658]], "relaxed_in": "r²SCAN", "starting_structure": "a calculated one from the Alexandria database"}, "values": {"refractive_index_at_long_wavelengths": 2.17, "electronic_permittivity": 4.7, "refractive_index_at_589_nm": 2.23, "refractive_index_at_589_nm_by_polarisation": {"along a": 2.28, "along b": 2.26, "along c": 2.13}, "birefringence_at_long_wavelengths": 0.135, "birefringence_at_589_nm": 0.147, "abbe_number": 29, "onset_of_direct_absorption_at_1_per_μm_eV": 5.0, "onset_above_band_gap_eV": 0.08, "onset_of_direct_absorption_at_10_per_μm_eV": 5.26, "direct_absorption_at_589_nm_per_μm": 0, "efficiency_of_an_ideal_solar_cell_0.5_μm_thick_by_direct_absorption_percent": 0.0}, "ground_state": {"method": "r²SCAN", "program": "dft", "energy_above_hull_meV_per_atom": 14, "magnetic_order": "none"}, "notes_on_the_results": {"notes": ["Every transition is moved up by 1.10 eV, which makes the least direct gap 4.92 eV, as in HSE06. That is also its band gap.", "The transition across r²SCAN's least direct gap, at Γ, is forbidden or nearly so: its Kane energy 2|p|²/m is under 0.01 eV. The first transition at that point whose mean Kane energy is 1 eV or more lies 0.78 eV higher.", "The polarisations' onsets lie close together: their spread, from where one reaches 1 per μm to where all do, is 0.07 eV.", "Up to 12 eV, the mean ε₂, smoothed, has peaks of 7.3 at 6.1 eV, 7.2 at 7.3 eV and 5.9 at 10.1 eV.", "The remaining notes are on the crystal's structure and ground state.", "The crystal lies 14 meV per atom above another structure of this formula, one from the Materials Project in space group P2/c."]}, "run_times": {"this_property": ["HSE06 single point with band energies (12 atoms, 36 k-points, bands at 2 k-points): 13 s on 16 vCPUs (AMD EPYC).", "r²SCAN single point with independent-particle optics, 2 runs (12 atoms, 120 k-points): 15 s (1 k-point for the optics, 40 empty bands) and 3.3 min (53 empty bands) on 4 vCPUs (AMD EPYC).", "Together these used 18 vCPU-minutes."]}}